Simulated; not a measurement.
{"formula": "CePt2B", "space_group": "P6_222", "property": "electric field gradients and quadrupole couplings", "method": {"name": "r²SCAN", "program": "dft", "known_error": "These runs use the DFT code's usual PAW data, as the ground state did."}, "notes": ["The gradients are for atoms at rest. Vzz is the tensor's principal value of largest size. A coupling is the size of eQVzz/h, for the isotope's tabulated quadrupole moment Q (Stone, IAEA, INDC(NDS)-0833, 2021).", "Spin–orbit coupling is left out, which can move the gradients at and beside Ce and Pt. In our tests it moved some heavy elements' by next to nothing, and Bi's in Bi₂Se₃ by over half.", "We haven't compared a gradient at Pt with measurement, so the known error doesn't cover it.", "The gradients are those of the magnetic state, whose order, uneven filling of the orbitals or slight distortion can give a site a gradient or an asymmetry that the structure's symmetry forbids. Where it makes a site's atoms differ, the largest is given. An NQR line leaves out the hyperfine field of that order, which would split it.", "The remaining notes are on the crystal's structure and ground state.", "r²SCAN leaves the 4f electron of trivalent Ce at the Fermi level, which can make an insulator a metal. A partly filled 4f shell has several states in r²SCAN, and a calculation can end in one that is up to 0.1 eV per atom above the lowest.", "r²SCAN can give a metal moments that are too large, or that the real one lacks, and can choose the wrong order."], "caution": "Some of these results are doubtful; see the notes after them.", "values": {"sites": {"Ce": {"Vzz_1e21_V_per_m2": null}, "Pt": {"Vzz_1e21_V_per_m2": 26.0, "asymmetry": 0.48, "Vzz_axis": "at 86° to its shortest bond (to B)"}, "B": {"Vzz_1e21_V_per_m2": 0.83, "asymmetry": 0.57, "isotope": "11B", "quadrupole_coupling_size_MHz": 0.815, "highest_NQR_line_MHz": 0.429}}}, "structure": {"cell": {"a": 5.481, "c": 7.972}, "sites": [["Ce", "3c", 0.5, 0, 0], ["Pt", "6i", 0.1533, 0.3066, 0], ["B", "3d", 0.5, 0, 0.5]], "relaxed_in": "r²SCAN", "starting_structure": "a measured one from the Crystallography Open Database"}, "ground_state": {"method": "r²SCAN", "program": "dft", "energy_above_hull_meV_per_atom": 0, "magnetic_order": "ferromagnetic", "kind_of_order_is_decided_in_this_method": false}, "notes_on_the_results": {"notes": ["In 10²¹ V/m², Vzz comes out as +9.43 (asymmetry 0.55) at Ce. That isn't given as a value, since the f shell may be partly filled, and this calculation can't be relied on for which of its orbitals are filled.", "The gradient at Pt is what is left of large parts that cancel.", "At B, a coarser mesh of k-points may change the gradient by up to a quarter, or by 0.04 × 10²¹ V/m² where it is small.", "The remaining notes are on the crystal's structure and ground state.", "The magnetic order is undecided, since the lowest states are too close to rank with confidence.", "The magnetic order is in doubt, since the runs that ranked the orders may have filled the orbitals differently."]}, "run_times": {"this_property": ["r²SCAN single point with electric field gradients (12 atoms, 1,152 k-points, spin-polarised): 7.5 min on 4 vCPUs (Intel Xeon).", "r²SCAN single point with electric field gradients on a coarser k-mesh as a check (12 atoms, 567 k-points, spin-polarised): 2.5 min on 4 vCPUs (Intel Xeon).", "Together these used 40 vCPU-minutes."]}}